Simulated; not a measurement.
{"series": "added X (1.3 per nm², or 1/6 for each (1×1) cell of the unreconstructed face), on bare Si(111), with adatoms and rest atoms (2×2)", "what_changes": "the halogen X", "about": "These values are gathered from the members' own records, and the series may have further members that aren't given here. A pair of members is compared in the methods that have both. The methods disagree on it if two put it in opposite orders, each by more than any stated margin, and it's otherwise too close to tell if one is within that margin. Signs are counted likewise. A percentage is null where the mean size is within the margin. Agreement between methods doesn't show that they're right.", "quantities": [{"quantity": "the mean energy of 1/2 X₂(g) → X(surface), in eV", "methods_and_checks": ["r²SCAN+rVV10, on the lowest structures that a search on learned potentials and DFT's relaxations found. A mean or a change counts from the starting surface. RPBE, rev-vdW-DF2 and HSE06 are single points on the r²SCAN+rVV10 structures and lattice, and of those only rev-vdW-DF2 has dispersion. The cell keeps the untreated lattice, so a modified layer can be strained. Energies have no zero-point, thermal or spin–orbit terms, and none is a barrier. Against measurements, r²SCAN+rVV10 overbound atoms on metals by a mean 12% of their bonds (28% for halogens), where RPBE erred by 5%, and its shifts of levels were off by 38%. Both missed our marks. No binding energy was checked on a semiconductor."], "members": [{"member": "F", "note": "Back bonds broken in the cell: 6. Added atoms that lie beneath a neighbour: 0. Atoms other than H, N, O, S and halogens that lie over 1.2 Å from the starting places that they best match: 2 Si (up to 3.9 Å). New bonds among the surface's own atoms: 6 Si–Si.", "r²SCAN+rVV10": -4.93, "RPBE": -4.43, "rev-vdW-DF2": -4.6, "HSE06": -4.88}, {"member": "Cl", "note": "Back bonds broken in the cell: 6. Added atoms that lie beneath a neighbour: 0. Atoms other than H, N, O, S and halogens that lie over 1.2 Å from the starting places that they best match: 2 Si (up to 3.8 Å). New bonds among the surface's own atoms: 6 Si–Si.", "r²SCAN+rVV10": -2.92, "RPBE": -2.43, "rev-vdW-DF2": -2.65, "HSE06": -2.78}, {"member": "Br", "note": "Back bonds broken in the cell: 6. Added atoms that lie beneath a neighbour: 0. Atoms other than H, N, O, S and halogens that lie over 1.2 Å from the starting places that they best match: 2 Si (up to 3.8 Å). New bonds among the surface's own atoms: 6 Si–Si.", "r²SCAN+rVV10": -2.57, "RPBE": -2.04, "rev-vdW-DF2": -2.31, "HSE06": -2.41}, {"member": "I", "note": "Back bonds broken in the cell: 6. Added atoms that lie beneath a neighbour: 0. Atoms other than H, N, O, S and halogens that lie over 1.2 Å from the starting places that they best match: 2 Si (up to 3.8 Å). New bonds among the surface's own atoms: 6 Si–Si.", "r²SCAN+rVV10": -2.14, "RPBE": -1.58, "rev-vdW-DF2": -1.93, "HSE06": -1.96}], "agreement": {"margin": 0.03, "all methods": {"on_each_member's_sign": {"agree": 4, "disagree": 0}, "on_each_pair's_order": {"agree": 6, "disagree": 0}}, "RPBE against r²SCAN+rVV10": {"on_each_member's_sign": {"agree": 4, "disagree": 0}, "on_each_pair's_order": {"agree": 6, "disagree": 0}, "mean_difference": 0.52, "mean_absolute_difference_as_percent_of_the_mean_size": 16.6, "mean_absolute_difference_in_changes_between_members_as_percent_of_their_mean_size": 2.8}, "rev-vdW-DF2 against r²SCAN+rVV10": {"on_each_member's_sign": {"agree": 4, "disagree": 0}, "on_each_pair's_order": {"agree": 6, "disagree": 0}, "mean_difference": 0.268, "mean_absolute_difference_as_percent_of_the_mean_size": 8.5, "mean_absolute_difference_in_changes_between_members_as_percent_of_their_mean_size": 4.2}, "HSE06 against r²SCAN+rVV10": {"on_each_member's_sign": {"agree": 4, "disagree": 0}, "on_each_pair's_order": {"agree": 6, "disagree": 0}, "mean_difference": 0.132, "mean_absolute_difference_as_percent_of_the_mean_size": 4.2, "mean_absolute_difference_in_changes_between_members_as_percent_of_their_mean_size": 4.7}}}, {"quantity": "the rise of the vacuum level over the slab's inside, in eV", "methods_and_checks": ["r²SCAN+rVV10, on the lowest structures that a search on learned potentials and DFT's relaxations found. A mean or a change counts from the starting surface. RPBE, rev-vdW-DF2 and HSE06 are single points on the r²SCAN+rVV10 structures and lattice, and of those only rev-vdW-DF2 has dispersion. The cell keeps the untreated lattice, so a modified layer can be strained. Energies have no zero-point, thermal or spin–orbit terms, and none is a barrier. Against measurements, r²SCAN+rVV10 overbound atoms on metals by a mean 12% of their bonds (28% for halogens), where RPBE erred by 5%, and its shifts of levels were off by 38%. Both missed our marks. No binding energy was checked on a semiconductor. A rebuilt layer's shift of levels depends on the structure that its search ended in, which all the methods share. In 76 such layers a second search moved it by a mean 22% (0.24 eV) in r²SCAN+rVV10, and by up to 2 eV, with a change of sign. It moved 78 plain overlayers' shifts by a mean 4%, and seven of those by 0.05 to 0.5 eV."], "members": [{"member": "F", "r²SCAN+rVV10": 0.18, "RPBE": 0.2, "rev-vdW-DF2": 0.19, "HSE06": 0.23}, {"member": "Cl", "r²SCAN+rVV10": 0.16, "RPBE": 0.18, "rev-vdW-DF2": 0.18, "HSE06": 0.21}, {"member": "Br", "r²SCAN+rVV10": 0.14, "RPBE": 0.15, "rev-vdW-DF2": 0.15, "HSE06": 0.19}, {"member": "I", "r²SCAN+rVV10": 0.09, "RPBE": 0.1, "rev-vdW-DF2": 0.1, "HSE06": 0.14}], "agreement": {"margin": 0.03, "all methods": {"on_each_member's_sign": {"agree": 4, "disagree": 0}, "on_each_pair's_order": {"agree": 4, "disagree": 0, "too_close_to_tell": 2}}, "RPBE against r²SCAN+rVV10": {"on_each_member's_sign": {"agree": 4, "disagree": 0}, "on_each_pair's_order": {"agree": 4, "disagree": 0, "too_close_to_tell": 2}, "mean_difference": 0.015, "mean_absolute_difference_as_percent_of_the_mean_size": 10.5, "mean_absolute_difference_in_changes_between_members_as_percent_of_their_mean_size": 13.8}, "rev-vdW-DF2 against r²SCAN+rVV10": {"on_each_member's_sign": {"agree": 4, "disagree": 0}, "on_each_pair's_order": {"agree": 4, "disagree": 0, "too_close_to_tell": 2}, "mean_difference": 0.0125, "mean_absolute_difference_as_percent_of_the_mean_size": 8.8, "mean_absolute_difference_in_changes_between_members_as_percent_of_their_mean_size": 10.3}, "HSE06 against r²SCAN+rVV10": {"on_each_member's_sign": {"agree": 4, "disagree": 0}, "on_each_pair's_order": {"agree": 4, "disagree": 0, "too_close_to_tell": 2}, "mean_difference": 0.05, "mean_absolute_difference_as_percent_of_the_mean_size": 35.1, "mean_absolute_difference_in_changes_between_members_as_percent_of_their_mean_size": 0.0}}}, {"quantity": "the energy to take off SiX(g), in eV", "methods_and_checks": ["r²SCAN+rVV10. Each value is one local removal from the lowest structure that a search found, with ligands from within 5 Å. What stays behind was only relaxed, so a value is an upper bound, and can jump by several eV between members with the atom that was within reach and how well its hole heals. All the methods share those structures, so their agreement doesn't make such a jump a trend in etching. None has been checked against a measurement. RPBE, rev-vdW-DF2 and HSE06 are single points on the r²SCAN+rVV10 structures and lattice, and of those only rev-vdW-DF2 has dispersion. The cell keeps the untreated lattice, so a modified layer can be strained. Energies have no zero-point, thermal or spin–orbit terms, and none is a barrier."], "members": [{"member": "F", "note": "Bonds cut: 4 Si–Si and 1 Si–F. It had none of its 1 ligand, and took 1 from other atoms.", "r²SCAN+rVV10": 4.76, "RPBE": 4.45, "rev-vdW-DF2": 4.87, "HSE06": 4.57}, {"member": "Cl", "note": "Bonds cut: 4 Si–Si and 1 Si–Cl. It had none of its 1 ligand, and took 1 from other atoms.", "r²SCAN+rVV10": 4.84, "RPBE": 4.4, "rev-vdW-DF2": 5.0, "HSE06": 4.57}, {"member": "Br", "note": "Bonds cut: 4 Si–Si and 1 Si–Br. It had none of its 1 ligand, and took 1 from other atoms.", "r²SCAN+rVV10": 4.88, "RPBE": 4.38, "rev-vdW-DF2": 5.05, "HSE06": 4.59}, {"member": "I", "note": "Bonds cut: 4 Si–Si and 1 Si–I. It had none of its 1 ligand, and took 1 from other atoms.", "r²SCAN+rVV10": 4.91, "RPBE": 4.34, "rev-vdW-DF2": 5.1, "HSE06": 4.58}], "agreement": {"margin": 0.03, "all methods": {"on_each_member's_sign": {"agree": 4, "disagree": 0}, "on_each_pair's_order": {"agree": 0, "disagree": 5, "too_close_to_tell": 1}}, "RPBE against r²SCAN+rVV10": {"on_each_member's_sign": {"agree": 4, "disagree": 0}, "on_each_pair's_order": {"agree": 0, "disagree": 4, "too_close_to_tell": 2}, "mean_difference": -0.455, "mean_absolute_difference_as_percent_of_the_mean_size": 9.4, "mean_absolute_difference_in_changes_between_members_as_percent_of_their_mean_size": 171.4}, "rev-vdW-DF2 against r²SCAN+rVV10": {"on_each_member's_sign": {"agree": 4, "disagree": 0}, "on_each_pair's_order": {"agree": 5, "disagree": 0, "too_close_to_tell": 1}, "mean_difference": 0.157, "mean_absolute_difference_as_percent_of_the_mean_size": 3.2, "mean_absolute_difference_in_changes_between_members_as_percent_of_their_mean_size": 51.0}, "HSE06 against r²SCAN+rVV10": {"on_each_member's_sign": {"agree": 4, "disagree": 0}, "on_each_pair's_order": {"agree": 0, "disagree": 0, "too_close_to_tell": 6}, "mean_difference": -0.27, "mean_absolute_difference_as_percent_of_the_mean_size": 5.6, "mean_absolute_difference_in_changes_between_members_as_percent_of_their_mean_size": 89.8}}}, {"quantity": "the energy to take off SiX₂(g), in eV", "methods_and_checks": ["r²SCAN+rVV10. Each value is one local removal from the lowest structure that a search found, with ligands from within 5 Å. What stays behind was only relaxed, so a value is an upper bound, and can jump by several eV between members with the atom that was within reach and how well its hole heals. All the methods share those structures, so their agreement doesn't make such a jump a trend in etching. None has been checked against a measurement. RPBE, rev-vdW-DF2 and HSE06 are single points on the r²SCAN+rVV10 structures and lattice, and of those only rev-vdW-DF2 has dispersion. The cell keeps the untreated lattice, so a modified layer can be strained. Energies have no zero-point, thermal or spin–orbit terms, and none is a barrier."], "members": [{"member": "F", "note": "Bonds cut: 4 Si–Si and 2 Si–F. It had none of its 2 ligands, and took 2 from other atoms.", "r²SCAN+rVV10": 3.93, "RPBE": 3.6, "rev-vdW-DF2": 4.03, "HSE06": 3.75}, {"member": "Cl", "note": "Bonds cut: 4 Si–Si and 2 Si–Cl. It had none of its 2 ligands, and took 2 from other atoms.", "r²SCAN+rVV10": 4.57, "RPBE": 3.98, "rev-vdW-DF2": 4.72, "HSE06": 4.26}, {"member": "Br", "note": "Bonds cut: 4 Si–Si and 2 Si–Br. It had none of its 2 ligands, and took 2 from other atoms.", "r²SCAN+rVV10": 4.71, "RPBE": 4.0, "rev-vdW-DF2": 4.85, "HSE06": 4.34}, {"member": "I", "note": "Bonds cut: 4 Si–Si and 2 Si–I. It had none of its 2 ligands, and took 2 from other atoms.", "r²SCAN+rVV10": 4.93, "RPBE": 4.07, "rev-vdW-DF2": 5.08, "HSE06": 4.49}], "agreement": {"margin": 0.03, "all methods": {"on_each_member's_sign": {"agree": 4, "disagree": 0}, "on_each_pair's_order": {"agree": 5, "disagree": 0, "too_close_to_tell": 1}}, "RPBE against r²SCAN+rVV10": {"on_each_member's_sign": {"agree": 4, "disagree": 0}, "on_each_pair's_order": {"agree": 5, "disagree": 0, "too_close_to_tell": 1}, "mean_difference": -0.622, "mean_absolute_difference_as_percent_of_the_mean_size": 13.7, "mean_absolute_difference_in_changes_between_members_as_percent_of_their_mean_size": 54.5}, "rev-vdW-DF2 against r²SCAN+rVV10": {"on_each_member's_sign": {"agree": 4, "disagree": 0}, "on_each_pair's_order": {"agree": 6, "disagree": 0}, "mean_difference": 0.135, "mean_absolute_difference_as_percent_of_the_mean_size": 3.0, "mean_absolute_difference_in_changes_between_members_as_percent_of_their_mean_size": 5.1}, "HSE06 against r²SCAN+rVV10": {"on_each_member's_sign": {"agree": 4, "disagree": 0}, "on_each_pair's_order": {"agree": 6, "disagree": 0}, "mean_difference": -0.325, "mean_absolute_difference_as_percent_of_the_mean_size": 7.2, "mean_absolute_difference_in_changes_between_members_as_percent_of_their_mean_size": 26.8}}}]}